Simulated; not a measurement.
{"formula": "Y5Cu2Ag", "space_group": "I4/mcm", "property": "electric field gradients and quadrupole couplings", "method": {"name": "r²SCAN", "program": "dft", "known_error": "In our tests on 74 crystals, none a known magnet or with a U, 83 quadrupole couplings lay typically 10% from the measured ones, but small ones can be far off, and in four salts with nearly degenerate d orbitals Fe's Mössbauer splittings were mostly 1.6 to 3 times too large."}, "notes": ["The gradients are for atoms at rest. Vzz is the tensor's principal value of largest size. A coupling is the size of eQVzz/h, for the isotope's tabulated quadrupole moment Q (Stone, IAEA, INDC(NDS)-0833, 2021). A site's number counts its element's sites in the structure's order.", "The gradients are those of the magnetic state, whose order, uneven filling of the orbitals or slight distortion can give a site a gradient or an asymmetry that the structure's symmetry forbids. Where it makes a site's atoms differ, the largest is given. An NQR line leaves out the hyperfine field of that order, which would split it."], "caution": "Some of these results are doubtful; see the notes after them.", "structure": {"cell": {"a": 7.883, "c": 12.805}, "sites": [["Y", "4c", 0, 0, 0], ["Y", "16l", 0.1601, 0.6601, 0.1406], ["Cu", "8h", 0.3743, 0.8743, 0], ["Ag", "4a", 0, 0, 0.25]], "relaxed_in": "r²SCAN", "starting_structure": "a calculated one from the Alexandria database"}, "values": {"sites": {"Y1": {"Vzz_1e21_V_per_m2": 5.16, "asymmetry": 0.0}, "Y2": {"Vzz_1e21_V_per_m2": 3.73, "asymmetry": 0.22}, "Cu": {"Vzz_1e21_V_per_m2": 3.5, "asymmetry": 0.77, "Vzz_axis": "along c", "isotope": "63Cu", "quadrupole_coupling_size_MHz": 18.6, "highest_NQR_line_MHz": 10.2}, "Ag": {"Vzz_1e21_V_per_m2": null}}}, "ground_state": {"method": "r²SCAN", "program": "dft", "energy_above_hull_meV_per_atom": 40, "magnetic_order": "ferromagnetic"}, "notes_on_the_results": {"notes": ["In 10²¹ V/m², Vzz comes out as +2.11 (asymmetry 0.00) at Ag. That isn't given as a value, since it changes much with the k-points.", "At Cu, a coarser mesh of k-points changes the gradient by 7%.", "By Löwdin's projections, Cu's d orbitals hold 9.66 electrons, and dxy + dx²−y² − (dxz + dyz)/2 − dz² is −0.03, with z along the axis of Vzz. These counts move charge from anions to cations, so they compare only between sites with like neighbours, and to about 0.03 electron. A positive imbalance makes Vzz more positive, but uneven p orbitals, which aren't counted, often outweigh it.", "At Y1 and Y2, a coarser mesh of k-points may change the gradient by up to a quarter, or by 0.04 × 10²¹ V/m² where it is small.", "The remaining notes are on the crystal's structure and ground state.", "DFT often gives a metal weak moments that the real one lacks, so this one's may not be real."]}, "run_times": {"this_property": ["r²SCAN single point with electric field gradients, 2 runs (16 atoms, spin-polarised): 97 s (245 k-points) and 2.6 min (8×8×8 k-mesh) on 16 vCPUs.", "r²SCAN single point, 2 runs (16 atoms, 245 k-points, spin-polarised): 62 s to 1.7 min each on 16 vCPUs (AMD EPYC).", "Together these used 1.9 vCPU-hours."]}}